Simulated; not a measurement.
{"subject": "Diffusion of one Ni adatom on Ag(111) under 1.5% of biaxial tension", "series": ["Adatoms on Ag(111) under 1.5% of biaxial tension, in which the adatom changes", "Ni adatoms on Ag(111), under strain, in which the biaxial strain changes"], "substrate": "The cell has Ag₆₄ and one adatom, in 11.70 × 11.70 Å at 60°, and is 22.6 Å high. It was cut from the fcc crystal (a = 4.077 Å in r²SCAN+rVV10), with close-packed rows along x, and its lowest 32 atoms are held. The clean slab was relaxed in each semilocal method, also from one random shake, which found nothing lower by over 0.02 eV. No other reconstruction was tried, whatever the real face does.", "method": {"r²SCAN+rVV10": "Plane-wave PAW in the DFT code, with a cutoff of 510 eV (the middle of a smooth one), 3 × 3 k-points centred on Γ, Gaussian smearing of 0.15 eV extrapolated to zero, and a dipole correction. Spin is collinear, with a free moment. Each site and saddle is converged to 0.03 eV/Å on DFT's own forces, and each saddle's DFT curvature along its path is negative or nearly zero, unless a doubt says otherwise. Forces had an SCF tolerance of 1e-6 eV an atom, which is looser than the default. Each energy had the default, and the program's search for lower electronic states.", "PBEsol": "Converged in the same way at its own lattice constant (-0.6%), with a cutoff of 420 eV. Its points began at r²SCAN+rVV10's, and it had no search of its own for other sites or paths.", "RPBE": "Converged in the same way at its own lattice constant (+3.3%), with a cutoff of 420 eV. Its points began at r²SCAN+rVV10's, and it had no search of its own for other sites or paths.", "search": "The learned potential PET-OMat-S v1.0.0, corrected to this case's 10 r²SCAN+rVV10 points, proposed the structures. From 6 unlike places it found 2 sites and traced 1 path between sites, and 4 exchanges with one surface atom, of which DFT followed the lowest if it came within about 0.6 eV of the hops. Every energy here is DFT's, but which sites a saddle joins, and the stability of each point in other directions, rest on that corrected potential. An exchange that DFT didn't follow can still end far below the adatom's lowest site.", "left_out": "The energies have no zero-point or thermal part, and no spin–orbit coupling. The cell is neutral, and the surface has no defects but those named."}, "known_errors": ["No measurement on a strained, capped, alloyed or partly covered metal was compared. Against 87 measured barriers on flat faces, mostly of metals, r²SCAN+rVV10's median error is 26% (0.08 eV), more often too high than too low, which misses our mark of 20%. Between cases that share an adatom or a substrate and differ by over 0.1 eV, it has the right order in 169 of 186 pairs, with a mean error of 47% of the mean difference. The measurements have errors too, and those of different laboratories sometimes differ severalfold. On the 67 that all three have, the median errors are 25% in r²SCAN+rVV10, 26% in PBEsol and 19% in RPBE.", "Against 26 measured adsorption energies of metal atoms, nearly all on metals, r²SCAN+rVV10's median error is 26% (0.53 eV; always guessing the measured median gives 15%), and it binds too strongly in 21. That misses our mark of 10%.", "A harder search from other starts, begun on another potential, was made for 24 random cases of this sort. It changed none of 31 barriers by over 0.03 eV, and 2 more had a value in only one of the searches. Rearranged structures are only met by chance, and it met one over 0.1 eV below the usual search's lowest in 1 of those cases. In one its lowest site was 1.6 eV (20%) higher.", "In 15 random cases on flat metals, two more layers with a finer k-mesh and more vacuum changed barriers by a mean of 0.01 eV (2% of their mean size) and at most 0.03 eV, and adsorption energies by a mean of 0.04 eV (1% or less of their mean size) and at most 0.14 eV. In 1 case the larger cell gave no barrier. In one more the two cells' lowest sites were unlike structures, 2.8 eV apart.", "In 11 random cases on flat metals, a wider cell changed barriers by a mean of 0.01 eV (3% of their mean size) and at most 0.07 eV, and adsorption energies by a mean of 0.04 eV (1% of their mean size) and at most 0.11 eV. In one more the two cells' lowest sites were unlike structures, 1.1 eV apart."], "meanings": "An adsorption energy is from the clean slab and the free atom, and is negative where the atom binds. A barrier for hopping is the highest saddle on the lowest route that was found from the adatom's lowest site to a copy of it, less that site's energy. A structure counts as rearranged, and not as a site, if an atom of the slab has left its place, or if the adatom lies over 2 Å below where it would touch the slab from above (by covalent radii).", "energies_eV": {"barrier for hopping, in the easiest direction": {"r²SCAN+rVV10": 0.075, "PBEsol": 0.077, "RPBE": 0.049}, "adsorption energy": {"r²SCAN+rVV10": -2.633, "PBEsol": -3.057, "RPBE": -2.062}}, "agreement_between_methods": ["The barrier for hopping spans 0.028 eV among these 3 methods, or 42% of their mean size.", "The adsorption energy spans 0.995 eV among these 3 methods, or 39% of their mean size.", "They agree on the sign of each energy that more than one of them gives."], "rates_per_second": {"about": "At 25, 100, 250 and 400 °C, for crossing one copy of that saddle from the site that its barrier counts from, by transition-state theory with no tunnelling or recrossing. Every method takes r²SCAN+rVV10's prefactors, which treat the adatom alone, on a held slab, as a quantum harmonic oscillator. The prefactors haven't been checked against measurements, and an error of 0.1 eV in a barrier changes a rate 49-fold at 25 °C and 5.6-fold at 400 °C.", "hopping, in the easiest direction": {"prefactor": "2.1e12, 2.1e12, 2.1e12, 2.1e12 (from vibrations of 2.9, 3.0 and 5.1 THz at the site, and 4.1 and 5.1 THz across the saddle)", "note": "The barrier is under 3 kT from 25 °C in r²SCAN+rVV10, PBEsol and RPBE. The motion is then no longer by separate hops, and the rate is only a scale.", "r²SCAN+rVV10": "1.1e11, 2.0e11, 4.0e11, 5.7e11", "PBEsol": "1.0e11, 1.9e11, 3.8e11, 5.5e11", "RPBE": "3.1e11, 4.6e11, 7.0e11, 9.0e11", "fastest_over_slowest": "3, 2.4, 1.9, 1.6"}}, "routes_in_r²SCAN+rVV10": {"barrier for hopping, in the easiest direction": "Routes of this height span the whole plane. On the corrected potential one of them has 2 moves, of 1.7 and 1.6 Å, and advances by (-1.5, -2.5) Å."}, "sites_and_saddles_in_r²SCAN+rVV10": {"lowest site": {"place": "an fcc hollow (above no atom of the second layer)", "nearest_neighbours_A": "2 Ag at 2.53, 1 Ag at 2.55", "height_over_the_clean_slab's_outermost_atom_A": 1.85, "most_displaced_atom_of_the_slab": "Ag, by 0.06 Å", "adatom's_Bader_charge_e": 0.11, "adatom's_Hirshfeld_moment_muB": 1.11, "cell's_moment_muB": 1.05, "change_in_the_work_function_eV": -0.19, "atoms_around_the_adatom_A": "Ni 0.00 0.00 0.00; Ag 1.49 -0.89 -1.84; Ag -0.03 1.74 -1.84; Ag -1.52 -0.88 -1.84; Ag 2.89 1.67 -1.82; Ag -0.02 -3.38 -1.83; Ag -2.94 1.67 -1.83"}, "saddle of the hop": {"energy_over_the_lowest_site_eV": 0.075, "place": "a bridge", "nearest_neighbours_A": "1 Ag at 2.47, 1 Ag at 2.48, 1 Ag at 2.93, 1 Ag at 2.95", "height_over_the_clean_slab's_outermost_atom_A": 1.8, "most_displaced_atom_of_the_slab": "Ag, by 0.17 Å", "adatom's_Bader_charge_e": 0.11, "adatom's_Hirshfeld_moment_muB": 1.11, "cell's_moment_muB": 1.05, "change_in_the_work_function_eV": -0.18, "adatom's_rough_share_of_the_motion_along_the_path": 0.97, "atoms_around_the_adatom_A": "Ni 0.00 0.00 0.00; Ag -0.82 1.40 -1.87; Ag 0.79 -1.41 -1.87; Ag 2.07 1.20 -1.69; Ag -2.09 -1.21 -1.69; Ag 0.71 0.41 -4.12"}, "other site 1": {"energy_over_the_lowest_site_eV": 0.011, "place": "an hcp hollow (above an atom of the second layer)", "nearest_neighbours_A": "2 Ag at 2.53, 1 Ag at 2.54", "height_over_the_clean_slab's_outermost_atom_A": 1.85, "most_displaced_atom_of_the_slab": "Ag, by 0.06 Å", "adatom's_Bader_charge_e": 0.11, "adatom's_Hirshfeld_moment_muB": 1.11, "cell's_moment_muB": 1.05, "change_in_the_work_function_eV": -0.19, "atoms_around_the_adatom_A": "Ni 0.00 0.00 0.00; Ag 1.52 0.85 -1.84; Ag -1.52 0.85 -1.85; Ag 0.00 -1.75 -1.84; Ag 0.00 3.35 -1.83; Ag 2.92 -1.70 -1.83; Ag -2.92 -1.71 -1.83; Ag 0.00 -0.02 -4.16"}}, "clean_surface": {"work_function_eV": {"r²SCAN+rVV10": 4.48, "PBEsol": 4.55, "RPBE": 4.19}, "top_layer's_d_band_centre_from_the_Fermi_level_eV": {"r²SCAN+rVV10": {"Ag": -4.4}}}, "free_atom": {"moment_muB": {"r²SCAN+rVV10": 2.0, "PBEsol": 2.0, "RPBE": 2.0}}, "run_times": ["r²SCAN+rVV10 relaxation of a bulk metal in the DFT code (1 atoms): 8 s on 8 vCPUs (AMD EPYC).", "r²SCAN+rVV10 relaxation of a clean slab (64 atoms): 350 s on 16 vCPUs (AMD EPYC).", "search for sites and paths on the learned potential PET-OMat-S v1.0.0 (65 atoms): 114 s on 8 vCPUs (AMD EPYC).", "r²SCAN+rVV10 single points that steer the search in the DFT code, 3 runs (65 atoms): 23 to 31 s each on one H100.", "search for sites and paths on the learned potential PET-OMat-S v1.0.0, corrected to the DFT points so far, 2 runs (65 atoms): 114 to 142 s each on 8 vCPUs (Intel Xeon).", "r²SCAN+rVV10 points that settle a minimum, and its search for lower states, in the DFT code, 2 runs (65 atoms): 56 to 80 s each on one H100.", "r²SCAN+rVV10 points that settle a saddle, and its search for lower states, in the DFT code (65 atoms): 256 s on one H100.", "r²SCAN+rVV10 single point of a clean slab, with the search for lower states, in the DFT code (64 atoms): 43 s on one H100.", "r²SCAN+rVV10 states of a free atom in the DFT code (1 atoms): 150 s on 8 vCPUs (AMD EPYC).", "r²SCAN+rVV10 single points for the adatom's vibrations in the DFT code, 2 runs (65 atoms): 62 to 135 s each on one H100.", "PBEsol relaxation of a bulk metal in the DFT code (1 atoms): 8 s on 8 vCPUs (AMD EPYC).", "PBEsol relaxation of a clean slab, 2 runs (64 atoms): 33 to 220 s each on 16 vCPUs (AMD EPYC, AMD EPYC 9755).", "PBEsol single point of a clean slab, with the search for lower states, in the DFT code (64 atoms): 341 s on 16 vCPUs (AMD EPYC 9755).", "PBEsol states of a free atom in the DFT code (1 atoms): 58 s on 8 vCPUs (AMD EPYC).", "PBEsol points that settle a minimum, and its search for lower states, in the DFT code, 2 runs (65 atoms): 27 to 43 s each on one H100.", "PBEsol points that settle a saddle, and its search for lower states, in the DFT code (65 atoms): 32 s on one H100.", "RPBE relaxation of a bulk metal in the DFT code (1 atoms): 8 s on 8 vCPUs (AMD EPYC).", "RPBE relaxation of a clean slab, 2 runs (64 atoms): 32 to 329 s each on 16 vCPUs (AMD EPYC, Intel Xeon 6975P-C).", "RPBE single point of a clean slab, with the search for lower states, in the DFT code (64 atoms): 416 s on 16 vCPUs (Intel Xeon).", "RPBE states of a free atom in the DFT code (1 atoms): 18 s on 8 vCPUs (AMD EPYC).", "RPBE points that settle a minimum, and its search for lower states, in the DFT code, 2 runs (65 atoms): 37 to 38 s each on one H100.", "RPBE points that settle a saddle, and its search for lower states, in the DFT code (65 atoms): 38 s on one H100."]}